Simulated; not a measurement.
{"property": "migration barrier, by several methods", "host": "ZnSe", "host_structure": "zinc-blende", "defect": "interstitial In", "charge": 3, "unpaired_electrons": 0, "definition": "The highest point of the lowest path that was found on which the guest can travel without end in at least one direction, counted from the defect's lowest form (a form is a relaxed local minimum), at a fixed charge and spin. As for diffusion in equilibrium, the path needn't pass through that form, though a guest that starts there has to get out of it first. The guest may take a host atom's site while that atom stays beside it (within 3.3 Å for the lowest form, unless the path has a lower one, and about 4.7 Å on the way, or 0.3 Å more in the larger cell). It leaves out the energy to form the defect, and any trapping at others. That path is r²SCAN's, for travel in all three dimensions. A rough first look in r²SCAN tried the charges +3 and +1. This one was taken as the lowest of those over part of the gap. It needn't be the stable one at a given Fermi level.", "in_every_method": "The structures are r²SCAN's, in fixed supercells on the host's r²SCAN lattice, and the other methods' values are at those. A method shares the doubts of those that it builds on. There is no zero-point, thermal or spin–orbit term, and the two functionals have no added dispersion term. The values are for supercells with no spin polarisation, and a state with opposite moments on two parts of the defect can be lower. A charged cell has a uniform background, and no correction, which would nearly cancel in a barrier.", "check_against_measurements": "Only the two functionals were set against measurements of anything like this defect. The search can miss a lower form or path, which no later method would mend, and a measured barrier can include trapping or be along a harder direction.", "methods": [{"method": "r²SCAN", "program": "dft", "how": "Plane-wave PAW DFT, on the host's r²SCAN lattice, with the supercell fixed and all atoms free. Forms were relaxed from many starts and joined by climbing-image elastic bands, in r²SCAN at 420 eV, in 64 sites with 2×2×2 k-points. The search then went on from its low forms and hops in 128 sites with one mean-value k-point. In all it took 80 relaxations and 41 bands in r²SCAN. r²SCAN's barrier is from single points on the deciding structures, at 520 eV with 2×2×2 k-points. Those runs were made earlier, and aren't among the times below.", "known_error": "It missed 10 loosely measured barriers of interstitials, most in nitrides, by 0.43 eV on average (at worst 1.15 too low).", "barrier_eV": 1.7}, {"method": "HSE06", "program": "dft", "how": "r²SCAN's value, plus the change from r²SCAN to HSE06 in self-consistent single points, in 64 sites at 520 eV with 2×2×2 k-points.", "known_error": "With its own structures it did about as well as r²SCAN on those.", "barrier_eV": 1.76}, {"method": "RPA+ on r²SCAN's orbitals", "program": "dft", "how": "r²SCAN's value, plus the change from r²SCAN to exact exchange with random-phase correlation and a local short-range correction, evaluated once on r²SCAN's orbitals. That is for the whole cell of 64 sites at 500 eV, without the cores' correlation, at the one k-point (½, ½, 0).", "known_error": "It wasn't checked on this sort of defect, and was no nearer than r²SCAN to other guests' measured barriers. Another k-point moved its change by up to 0.24 eV in a test with a small gap, and by 0.03 or less in four others.", "barrier_eV": 1.76, "each_run_with_its_scf": ["43.9 minutes on 32 vCPUs, with 26 GiB", "39.7 minutes on 32 vCPUs, with 26 GiB"]}, {"method": "RPA+ on HSE06's orbitals", "program": "dft", "how": "HSE06's value, plus the change from HSE06 to exact exchange with random-phase correlation and a local short-range correction, evaluated once on HSE06's orbitals. That is for the whole cell of 64 sites at 500 eV, without the cores' correlation, at the one k-point (½, ½, 0).", "known_error": "It wasn't checked on this sort of defect, and was no nearer than r²SCAN to other guests' measured barriers. Other k-points moved its change by up to 0.05 eV in five hops in Si and Ge.", "barrier_eV": 1.78, "each_run_with_its_scf": ["36.0 minutes on 32 vCPUs, with 33 GiB", "33.0 minutes on 32 vCPUs, with 33 GiB"]}, {"method": "CCSD(T) embedded in RPA+", "program": "dft", "how": "The value in RPA+ on HSE06's orbitals, plus the change when coupled cluster with singles, doubles and perturbative triples replaces it for a region around the defect, in the same cell and at the same k-point. It keeps about 8 to 11 virtual natural orbitals for each occupied one, with an MP2 correction for more. The rest of the crystal stays in RPA+.", "known_error": "It wasn't checked on this sort of defect, and was no nearer than r²SCAN to other guests' measured barriers. A larger region or more virtual orbitals moved it by up to 0.03 eV in five simple closed-shell hops.", "why_null": "It wasn't run, since a region of whole shells, with all the nearest neighbours of the atoms that change, would have over about 48 occupied orbitals, the limit that was set for these machines' memory.", "barrier_eV": null}], "structures": {"about": "r²SCAN's places in the smaller cell, in Å, of the atoms near the change, at the minimum and then at the saddle, where like atoms are paired by nearness. The saddle needn't lie beside the minimum, so the arrows needn't show a single hop, and an atom's periodic image may be nearer to the guest than the place that is shown.", "unit_cell_ang": [[5.666, 0.0, 0.0], [0.0, 5.666, 0.0], [0.0, 0.0, 5.666]], "supercell_ang": [[0.0, -11.332, 0.0], [-11.332, 0.0, 0.0], [0.0, 0.0, -11.332]], "atoms": ["In 0.00 0.00 0.00 → -0.96 0.59 0.96", "Zn 2.87 2.87 -2.88 → 1.07 0.85 -1.08", "Se 1.49 -1.50 -1.49 → 1.47 -1.44 -1.47", "Se 4.28 4.28 -4.28 → 4.27 4.27 -4.27", "Se 1.44 1.43 -4.29 → 1.46 1.40 -4.25", "Se 4.28 1.43 -1.44 → 4.25 1.40 -1.46", "Se 1.43 4.28 -1.43 → 1.45 4.34 -1.45", "Se -1.48 -1.49 1.49 → -1.66 -1.69 1.66", "Se -1.49 1.49 -1.50 → -1.38 1.50 -1.47", "Se 1.49 1.49 1.49 → 1.46 1.50 1.38", "Zn 2.88 -0.10 -2.89 → 2.95 -0.11 -2.94", "Zn -0.08 2.89 -2.90 → 0.15 3.03 -3.00", "Zn 2.90 2.89 0.08 → 3.00 3.03 -0.15", "Zn 2.86 5.83 -2.86 → 2.89 5.74 -2.89", "Zn 2.87 2.86 -5.84 → 2.89 2.85 -5.67", "Zn 5.84 2.86 -2.87 → 5.67 2.85 -2.89", "Zn -2.86 0.04 2.86 → -3.04 -0.07 3.04", "Zn -2.86 2.90 0.01 → -2.91 3.04 0.02", "Zn -0.01 2.90 2.86 → -0.02 3.04 2.91"]}, "run_times": ["r²SCAN single point, in the DFT code, 2 runs (65 atoms): 29 to 34 s each on 16 vCPUs (AMD EPYC).", "HSE06 single point, in the DFT code, 2 runs (65 atoms): 162 to 295 s each on 16 vCPUs (AMD EPYC, Intel Xeon).", "RPA+ single point on r²SCAN's orbitals, in the DFT code, 2 runs (65 atoms): 2,386 to 2,636 s each on 32 vCPUs (Intel Xeon).", "RPA+ single point on HSE06's orbitals, in the DFT code, 2 runs (65 atoms): 1,980 to 2,161 s each on 32 vCPUs (AMD EPYC)."]}